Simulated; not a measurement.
{"formula": "Ca2Sc2Ge2O", "space_group": "I4/mmm", "property": "optical response and colour of a metal", "method": {"name": "r²SCAN", "program": "dft", "known_error": "In our tests on 21 metals, its reflectance near 633 nm missed the measured one by 4 percentage points in the median, but by 19 to 28 in copper, TiN and AuAl₂, and in an earlier test by 38 in VN."}, "notes": ["The spectrum is that of independent particles, without local fields or spin–orbit coupling. The free electrons' damping isn't calculated, but taken as 0.1 eV. The transitions between bands are smeared by 0.1 eV, and their lifetimes, which would smooth peaks and dips, are left out.", "A reflectance is a flat surface's at normal incidence, and the colour is that of its mirror reflection in daylight. They and ε are means over polarisations. The film is free-standing and has that mean ε, and the sunlight is AM1.5G. The sphere is far smaller than the wavelength, and a value for a range is a mean over photon energy. The dip is the lowest clear local minimum from 390 to 750 nm, and its place is only rough."], "caution": "Some of these results are doubtful; see the notes after them.", "structure": {"cell": {"a": 4.316, "c": 15.479}, "sites": [["Ca", "4e", 0, 0, 0.172], ["Sc", "4c", 0, 0.5, 0], ["Ge", "4e", 0, 0, 0.375], ["O", "2a", 0, 0, 0]], "relaxed_in": "r²SCAN", "starting_structure": "a guess, made by putting other elements into another crystal's structure, and relaxing or resizing it with learned potentials"}, "values": {"unscreened_plasma_energy_of_free_electrons_eV": null, "polarisation_of_plasmon_and_onset": "none, as they are those of the mean ε", "lowest_plasmon_eV": null, "interband_onset_eV": null, "reflectance_percent": {"450 nm": 44, "550 nm": 37, "633 nm": 39, "650 nm": 40}, "permittivity_at_633_nm": {"ε1": 6.2, "ε2": 12}, "dip_in_reflectance": {"wavelength_nm": 520, "reflectance_percent": 35}, "interband_ε2": {"0.5 eV": 9.5, "0.75 eV": 14, "1 eV": 11, "1.25 eV": 11, "1.5 eV": 11, "2 eV": 11, "3 eV": 11, "5 eV": 6.3}, "colour_CIELAB": {"L*": 68, "a*": 5, "b*": -7, "C*": 8}, "sunlight_absorbed_by_an_opaque_piece_percent": 59, "daylight_through_a_10_nm_film_percent": 38, "width_of_hyperbolic_range_eV": 0.0, "absorption_of_a_small_sphere_in_water_um2_per_um3": {"400 to 700 nm": 14, "700 to 1350 nm": 4.9}, "mean_interband_ε2_from_800_to_2500_nm": 12}, "ground_state": {"method": "r²SCAN", "program": "dft", "energy_above_hull_meV_per_atom": 0, "magnetic_order": "none"}, "notes_on_the_results": {"notes": ["In this method it is a semimetal, whose few free carriers depend on how the Fermi level is smeared. Their plasma energy comes out about 1.4 eV (1.6 across c and 1.1 along c), which is too rough to count as a value, and the plasmon gets none either.", "Up to 8 eV, the mean ε₂ of the transitions between bands has local peaks of 15 at 0.7 eV, 14 at 1.8 eV, 15 at 2.7 eV and 7.9 at 6.0 eV. It is already over 1 at 0.3 eV, the lowest energy that is looked at, so no onset is given.", "Between 0.5 and 5 eV, a small sphere of it in water absorbs with its most prominent peak at 2.28 eV, where its cross-section for each volume is 13 μm² per μm³ and ε is 5.3 + 9.5i for the polarisation that absorbs most. By 5 eV that cross-section has risen further, to 53. The sphere's plasmon needs ε₁ near −3.5 and a small ε₂.", "From 4.98 eV to 5.92 eV, ε₁ is negative for one polarisation and positive for another, and that is the widest of several such stretches. But to count as hyperbolic it has to be larger in size than ε₂ in both, and no such range is 0.05 eV wide. Within that stretch it comes nearest at 5.34 eV, where ε is 1.8 + 6.6i across c and −1.8 + 6.6i along c.", "The remaining notes are on the crystal's structure and ground state.", "The ground state's bands, in r²SCAN, touch or overlap only slightly, and that functional can close a real gap."]}, "run_times": {"this_property": ["r²SCAN single point with independent-particle optics (7 atoms, 400 k-points, 62 empty bands): 12 min on 4 vCPUs (AMD EPYC)."]}}